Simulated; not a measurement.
{"material": "amorphous SiO₂/largely crystalline HfO₂ with an oxide layer of 75% W and 25% Rb", "family": "dipole layers between amorphous silica and largely crystalline hafnia", "design": {"dopant": "W", "codopant": "Rb", "share": 25}, "added_cations_1e14_per_cm2": {"Rb": 1.81, "W": 5.44}, "method": "Learned potentials made this structure. NEP89 quenched the two films, and PET-MAD relaxed them, and then, with every mass set to 25 u, melted the middle of the stack at 5000 K, held it at 3200 K for 4.5 ps, cooled it to 1400 K in 9 ps and then to 100 K, and relaxed it. r²SCAN at 500 eV (PAW, Γ point, dipole correction) then relaxed it for up to 12 steps, towards 0.12 eV/Å. Atoms tagged 0 stayed where the potentials put them, and those tagged 2 moved as one body. The undoped stacks' and crystalline oxides' values were calculated beforehand in the DFT code, with the same PAW files. A threshold shift is the vacuum step of a blank, which is the same stack with a layer of HfO₂, less this stack's.", "check_against_measurements": "This method missed its check: for six elements, differences between mean shifts were 0.32 V off, where 0.25 was allowed and predicting no change gives 0.44. That supports a large change's direction, and not its size. The other quantities are unchecked. No measured shift was compared for Rb. No measured shift was compared for W.", "limits": "There is no silicon channel, gate metal or fixed charge, and the layer was put at the interface by hand. The potentials have no explicit long-range electrostatics. PET-MAD's energies favour large dipoles more than r²SCAN's do, so it probably exaggerates differences between layers. The slab's free faces can set its gap. The melt's height is fixed by an assumed volume for each oxide, which the added thickness mostly repeats.", "note": "This is one small glass. Its step scatters from glass to glass by 0.6 to 1.2 V, depending on the layer, so only the mean of many is a prediction. A state's shares are as the DFT code divides it among the atoms, and another division would give other shares.", "zero_of_the_shifts": "The blank only adds HfO₂ to HfO₂, which should shift nothing, yet its vacuum step lies 0.26 ± 0.05 V from that of the stack with no layer, for an unknown cause. So the zero of these shifts is unsure by about that much, and those from the blank were mostly more negative than the measured ones.", "threshold_shift_of_all_cells_V": {"mean": -0.943, "standard_error": 0.091, "cells": 125, "mean_from_the_stack_with_no_layer": -0.665}, "r2SCAN": {"vacuum_step_hafnia_less_silica_eV": -0.96, "slab_gap_eV": 3.458, "highest_filled_state_shares": {"O": 0.95, "Si": 0.0, "Hf": 0.05, "W": 0.0, "Rb": 0.0}, "lowest_empty_state_shares": {"O": 0.4, "Si": 0.0, "Hf": 0.02, "W": 0.58, "Rb": 0.0}, "threshold_shift_V": 0.193, "largest_force_left_eV_per_angstrom": 0.054, "dopants": {"Rb": {"effective_coordination_number": 5.56, "oxygen_bond_angstrom": 3.005, "share_of_its_oxygens_on_Si": 0.0, "share_of_its_oxygens_on_Hf": 0.42}, "W": {"effective_coordination_number": 4.32, "oxygen_bond_angstrom": 1.827, "share_of_its_oxygens_on_Si": 0.0, "share_of_its_oxygens_on_Hf": 0.48}}, "Si_O_Si_bridges": 48, "oxygens_on_one_Si": 0, "O_O_bonds": 0}, "structure_from_the_learned_potentials": {"cell_angstrom": [10.5, 10.5, 31.0], "elements": "O Si Si O O Si Si O O Si O O O O O O Si Si O O O O O Si O O O O O Si O O Si Si Si O O O O O Si O Si O O Si O Si O O O O O O Si Si Si O Si O Si O O O O O Si Si Si O O O O O Hf O O O O O Hf O Hf O Hf O O O O Hf O O O O O Hf O Hf Hf O Hf O O Hf Hf O O O O Hf O O Hf O O Hf Hf O Hf Hf O Hf Hf O O O Hf O O O O Hf O Hf O O Hf Hf O O O O O O O O W O W Rb O O O O O O W O O O O O O O O Rb W W W O O", "tags": "100010010110110111110011000011111010011100101100100110011100101100100111222212212121221211222221122221211212112212211212111111212112211222111111111111111111111111111111111", "positions_angstrom": [[1.111, 3.683, 10.968], [0.858, 0.258, 6.84], [0.683, 7.931, 6.492], [0.767, 7.976, 8.122], [7.356, 2.619, 12.813], [5.648, 7.048, 6.746], [1.409, 3.101, 6.905], [4.166, 6.138, 12.577], [6.904, 7.275, 5.694], [3.14, 1.553, 12.167], [0.216, 9.421, 12.368], [8.52, 2.298, 8.367], [4.656, 2.13, 12.382], [6.178, 0.19, 12.384], [2.857, 6.079, 8.212], [2.76, 10.495, 12.542], [2.535, 6.333, 12.391], [6.192, 1.754, 12.032], [9.469, 7.202, 11.49], [1.95, 9.024, 10.444], [10.346, 3.455, 6.646], [1.143, 9.414, 5.958], [2.216, 2.553, 13.031], [9.552, 8.822, 11.395], [4.306, 6.373, 6.09], [8.108, 4.556, 7.146], [7.948, 8.412, 7.779], [8.141, 2.042, 5.894], [8.066, 9.233, 11.838], [7.702, 2.621, 9.716], [8.681, 4.873, 12.054], [2.233, 6.261, 10.787], [5.261, 6.823, 11.578], [8.178, 8.204, 6.158], [6.511, 9.448, 11.428], [1.36, 10.481, 8.362], [1.685, 6.778, 5.964], [2.793, 1.718, 10.579], [6.427, 9.469, 9.798], [2.225, 7.864, 12.846], [8.206, 0.493, 6.448], [6.148, 6.028, 7.894], [8.764, 3.292, 12.272], [6.993, 0.261, 7.542], [1.647, 5.157, 13.09], [1.827, 9.237, 12.067], [1.627, 2.932, 8.492], [8.802, 3.104, 6.971], [9.925, 9.331, 9.903], [5.395, 8.51, 7.476], [6.852, 3.969, 9.397], [8.92, 2.668, 10.785], [4.713, 6.532, 10.077], [9.749, 0.4, 6.962], [2.838, 5.842, 6.618], [2.244, 3.108, 9.954], [8.323, 6.114, 11.122], [6.813, 6.409, 11.625], [6.639, 9.308, 8.211], [1.596, 1.596, 6.272], [1.133, 3.669, 12.604], [2.412, 4.269, 6.332], [5.374, 8.402, 11.911], [6.545, 1.738, 10.426], [9.667, 7.594, 5.968], [8.064, 9.692, 5.453], [3.334, 5.765, 9.706], [0.899, 9.18, 9.213], [7.376, 5.182, 8.463], [8.355, 5.984, 9.494], [10.154, 3.156, 13.11], [3.485, 4.158, 9.863], [4.575, 6.526, 23.736], [4.244, 8.276, 25.547], [3.096, 10.026, 25.121], [7.053, 4.776, 25.5], [8.725, 6.578, 19.983], [9.498, 8.279, 25.544], [7.096, 10.03, 23.541], [5.878, 3.08, 20.036], [0.432, 1.277, 24.014], [7.148, 9.63, 16.958], [5.689, 4.776, 24.022], [5.914, 6.508, 20.072], [3.099, 3.026, 25.118], [1.801, 4.782, 25.497], [8.51, 4.724, 21.706], [7.102, 6.52, 23.539], [0.76, 6.538, 19.902], [7.432, 10.019, 21.48], [4.572, 3.026, 23.728], [4.57, 10.029, 23.736], [9.823, 6.53, 23.731], [1.8, 1.277, 25.487], [9.497, 4.782, 25.547], [2.155, 10.022, 21.429], [3.424, 6.56, 19.683], [8.352, 6.527, 25.124], [5.687, 1.279, 24.026], [9.495, 1.272, 25.542], [8.35, 3.028, 25.129], [3.658, 10.088, 19.922], [1.847, 3.03, 23.534], [1.984, 3.019, 21.378], [2.099, 6.529, 21.424], [7.102, 3.027, 23.543], [6.294, 9.691, 19.828], [9.823, 3.031, 23.739], [0.674, 1.211, 21.789], [4.687, 4.757, 20.16], [9.816, 10.027, 23.726], [7.056, 8.276, 25.493], [10.113, 1.11, 19.882], [1.847, 10.024, 23.534], [1.851, 6.526, 23.534], [7.31, 3.106, 21.42], [7.346, 6.547, 21.456], [4.241, 1.281, 25.546], [4.721, 8.248, 20.163], [3.099, 6.526, 25.122], [3.178, 1.318, 21.721], [4.605, 1.413, 20.23], [9.961, 8.228, 20.142], [5.613, 1.027, 18.308], [0.72, 4.825, 21.876], [8.451, 1.401, 21.167], [0.438, 4.781, 24.02], [0.397, 3.034, 20.024], [1.803, 8.279, 25.491], [0.482, 1.151, 17.977], [0.72, 8.225, 21.87], [8.35, 10.026, 25.123], [7.053, 1.281, 25.502], [9.937, 4.9, 20.211], [5.982, 8.344, 21.899], [4.243, 4.772, 25.541], [0.436, 8.28, 24.016], [5.685, 8.278, 24.022], [3.26, 8.228, 21.612], [5.954, 1.2, 21.832], [5.96, 4.78, 21.906], [8.699, 9.919, 19.602], [0.079, 6.391, 15.719], [7.743, 5.67, 17.036], [0.766, 9.92, 19.956], [4.718, 5.02, 18.062], [10.237, 1.567, 16.369], [9.258, 3.222, 16.253], [8.206, 4.09, 17.529], [3.185, 0.248, 16.764], [8.54, 8.364, 21.686], [8.429, 1.468, 18.158], [10.036, 5.023, 18.065], [2.072, 5.394, 17.733], [3.211, 4.791, 21.57], [6.575, 3.362, 17.098], [0.534, 6.507, 17.364], [8.253, 3.83, 19.363], [9.417, 0.216, 15.67], [4.111, 3.111, 15.711], [4.189, 6.086, 15.952], [1.156, 1.763, 15.424], [6.153, 4.71, 14.744], [10.065, 7.894, 18.021], [2.125, 7.734, 17.157], [8.302, 7.942, 15.1], [7.186, 0.132, 18.335], [3.566, 6.614, 17.594], [5.196, 4.367, 16.131], [3.37, 2.973, 19.822], [4.608, 8.045, 18.045]]}, "structure_after_r2SCAN": {"cell_angstrom": [10.5, 10.5, 31.0], "elements": "O Si Si O O Si Si O O Si O O O O O O Si Si O O O O O Si O O O O O Si O O Si Si Si O O O O O Si O Si O O Si O Si O O O O O O Si Si Si O Si O Si O O O O O Si Si Si O O O O O Hf O O O O O Hf O Hf O Hf O O O O Hf O O O O O Hf O Hf Hf O Hf O O Hf Hf O O O O Hf O O Hf O O Hf Hf O Hf Hf O Hf Hf O O O Hf O O O O Hf O Hf O O Hf Hf O O O O O O O O W O W Rb O O O O O O W O O O O O O O O Rb W W W O O", "tags": "100010010110110111110011000011111010011100101100100110011100101100100111222212212121221211222221122221211212112212211212111111212112211222111111111111111111111111111111111", "positions_angstrom": [[1.126, 3.64, 10.972], [0.858, 0.258, 6.84], [0.683, 7.931, 6.492], [0.767, 7.976, 8.122], [7.36, 2.592, 12.805], [5.648, 7.048, 6.746], [1.409, 3.101, 6.905], [4.183, 6.09, 12.566], [6.904, 7.275, 5.694], [3.145, 1.503, 12.152], [0.234, 9.373, 12.371], [8.52, 2.298, 8.367], [4.657, 2.078, 12.382], [6.209, 0.163, 12.374], [2.857, 6.079, 8.212], [2.778, 10.441, 12.514], [2.552, 6.28, 12.389], [6.196, 1.726, 12.026], [9.492, 7.169, 11.475], [1.955, 8.985, 10.434], [10.346, 3.455, 6.646], [1.143, 9.414, 5.958], [2.21, 2.482, 13.026], [9.568, 8.786, 11.393], [4.306, 6.373, 6.09], [8.108, 4.556, 7.146], [7.948, 8.412, 7.779], [8.141, 2.042, 5.894], [8.081, 9.19, 11.835], [7.696, 2.615, 9.714], [8.705, 4.835, 12.027], [2.238, 6.218, 10.788], [5.276, 6.785, 11.573], [8.178, 8.204, 6.158], [6.53, 9.412, 11.428], [1.36, 10.481, 8.362], [1.685, 6.778, 5.964], [2.809, 1.688, 10.564], [6.444, 9.453, 9.8], [2.242, 7.814, 12.841], [8.206, 0.493, 6.448], [6.148, 6.028, 7.894], [8.772, 3.256, 12.265], [6.993, 0.261, 7.542], [1.674, 5.1, 13.094], [1.84, 9.183, 12.058], [1.627, 2.932, 8.492], [8.802, 3.104, 6.971], [9.93, 9.329, 9.91], [5.395, 8.51, 7.476], [6.852, 3.969, 9.397], [8.917, 2.628, 10.78], [4.714, 6.51, 10.075], [9.749, 0.4, 6.962], [2.838, 5.842, 6.618], [2.257, 3.082, 9.95], [8.341, 6.085, 11.114], [6.826, 6.361, 11.612], [6.639, 9.308, 8.211], [1.596, 1.596, 6.272], [1.144, 3.618, 12.607], [2.412, 4.269, 6.332], [5.395, 8.364, 11.909], [6.533, 1.733, 10.418], [9.667, 7.594, 5.968], [8.064, 9.692, 5.453], [3.339, 5.741, 9.701], [0.899, 9.18, 9.213], [7.376, 5.182, 8.463], [8.364, 5.976, 9.485], [10.159, 3.117, 13.105], [3.498, 4.133, 9.852], [4.491, 6.498, 23.779], [4.161, 8.248, 25.59], [3.012, 9.998, 25.164], [6.97, 4.748, 25.544], [8.645, 6.55, 20.036], [9.414, 8.251, 25.587], [7.012, 10.002, 23.584], [5.787, 3.049, 20.086], [0.348, 1.248, 24.058], [7.036, 9.634, 16.98], [5.605, 4.748, 24.066], [5.833, 6.485, 20.125], [3.015, 2.998, 25.162], [1.717, 4.754, 25.54], [8.428, 4.689, 21.75], [7.018, 6.492, 23.582], [0.677, 6.503, 19.928], [7.348, 9.994, 21.528], [4.488, 2.998, 23.771], [4.487, 10.001, 23.78], [9.739, 6.502, 23.774], [1.716, 1.248, 25.53], [9.413, 4.754, 25.591], [2.067, 9.993, 21.475], [3.347, 6.542, 19.732], [8.268, 6.499, 25.167], [5.603, 1.251, 24.069], [9.411, 1.244, 25.586], [8.266, 3.0, 25.172], [3.57, 10.061, 19.979], [1.763, 3.002, 23.578], [1.896, 2.998, 21.423], [2.01, 6.504, 21.463], [7.018, 2.999, 23.586], [6.212, 9.674, 19.871], [9.739, 3.002, 23.782], [0.588, 1.186, 21.827], [4.604, 4.73, 20.208], [9.733, 9.999, 23.769], [6.972, 8.248, 25.536], [10.031, 1.088, 19.921], [1.763, 9.996, 23.577], [1.767, 6.498, 23.578], [7.222, 3.082, 21.466], [7.266, 6.518, 21.501], [4.157, 1.253, 25.59], [4.643, 8.231, 20.224], [3.015, 6.498, 25.165], [3.089, 1.294, 21.775], [4.514, 1.389, 20.293], [9.874, 8.204, 20.172], [5.519, 1.003, 18.364], [0.634, 4.804, 21.913], [8.358, 1.378, 21.192], [0.354, 4.753, 24.063], [0.309, 3.009, 20.07], [1.72, 8.25, 25.534], [0.389, 1.136, 18.017], [0.634, 8.193, 21.9], [8.266, 9.998, 25.166], [6.969, 1.253, 25.545], [9.85, 4.87, 20.251], [5.901, 8.325, 21.939], [4.159, 4.744, 25.585], [0.352, 8.252, 24.059], [5.601, 8.25, 24.066], [3.176, 8.2, 21.664], [5.868, 1.17, 21.881], [5.876, 4.754, 21.943], [8.61, 9.904, 19.616], [0.054, 6.344, 15.766], [7.643, 5.658, 17.093], [0.675, 9.898, 19.999], [4.654, 5.003, 18.106], [10.147, 1.561, 16.408], [9.16, 3.208, 16.272], [8.105, 4.07, 17.562], [3.115, 0.245, 16.815], [8.46, 8.349, 21.717], [8.328, 1.465, 18.164], [9.953, 4.982, 18.104], [2.013, 5.36, 17.786], [3.128, 4.768, 21.615], [6.48, 3.335, 17.129], [0.467, 6.453, 17.423], [8.148, 3.817, 19.396], [9.346, 0.204, 15.698], [4.006, 3.115, 15.754], [4.115, 6.078, 16.0], [1.064, 1.768, 15.464], [6.066, 4.663, 14.776], [9.99, 7.852, 18.053], [2.054, 7.707, 17.227], [8.352, 8.011, 15.199], [7.094, 0.12, 18.37], [3.493, 6.6, 17.657], [5.105, 4.357, 16.169], [3.276, 2.944, 19.874], [4.552, 8.014, 18.102]]}, "run_times": ["melt and quench of 2 cells with the learned potential PET-MAD, 64 runs (171 atoms): 2,789 to 5,677 s each on 4 vCPUs (AMD EPYC, Intel Xeon).", "r²SCAN relaxation, 128 runs (171 atoms): 146 to 1,477 s each on 16 vCPUs (AMD EPYC, Intel Xeon).", "HSE06 single point, 4 runs (171 atoms): 483 to 1,180 s each on 16 vCPUs (AMD EPYC, Intel Xeon)."]}